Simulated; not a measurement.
{"formula": "Ca4PbS5", "space_group": "C2/m", "property": "electric field gradients and quadrupole couplings", "method": {"name": "r²SCAN", "program": "dft", "known_error": "In our tests on 74 crystals, 83 quadrupole couplings of various elements lay typically 10% from the measured ones, and within 25% four times in five, though small ones can be far off."}, "notes": ["The gradients are for atoms at rest. Vzz is the tensor's principal value of largest size. A coupling is the size of eQVzz/h, for the isotope's tabulated quadrupole moment Q (Stone, IAEA, INDC(NDS)-0833, 2021). A site's number counts its element's sites in the structure's order.", "Spin–orbit coupling is left out, which can move the gradients at and beside Pb. In our tests it moved some heavy elements' by next to nothing, and Bi's in Bi₂Se₃ by over half.", "We haven't compared a gradient at Pb with measurement, so the known error doesn't cover it.", "The remaining notes are on the crystal's structure and ground state.", "The gap in r²SCAN is typically 20 to 30% too narrow, by our tests."], "caution": "Some of these results are doubtful; see the notes after them.", "values": {"sites": {"Ca1": {"Vzz_1e21_V_per_m2": 0.45, "asymmetry": 0.14, "isotope": "43Ca", "quadrupole_coupling_size_MHz": 0.44, "highest_NQR_line_MHz": 0.094}, "Ca2": {"Vzz_1e21_V_per_m2": -0.26, "asymmetry": 0.86, "isotope": "43Ca", "quadrupole_coupling_size_MHz": 0.255, "highest_NQR_line_MHz": 0.05}, "Pb": {"Vzz_1e21_V_per_m2": -2.07, "asymmetry": 0.38}, "S1": {"Vzz_1e21_V_per_m2": 0.048, "asymmetry": 0.1, "Vzz_axis": "towards a neighbouring Ca", "isotope": "33S", "quadrupole_coupling_size_MHz": 0.081, "highest_NQR_line_MHz": 0.04}, "S2": {"Vzz_1e21_V_per_m2": 2.3, "asymmetry": 0.19, "Vzz_axis": "along its bonds to Ca and Pb", "isotope": "33S", "quadrupole_coupling_size_MHz": 3.86, "highest_NQR_line_MHz": 1.94}, "S3": {"Vzz_1e21_V_per_m2": -2.25, "asymmetry": 0.67, "Vzz_axis": "towards a neighbouring Ca", "isotope": "33S", "quadrupole_coupling_size_MHz": 3.77, "highest_NQR_line_MHz": 2.02}}}, "structure": {"cell": {"a": 13.531, "b": 4.062, "c": 9.999, "beta": 119.58}, "sites": [["Ca", "4i", 0.2022, 0, 0.7969], ["Ca", "4i", 0.4027, 0, 0.6015], ["Pb", "2a", 0, 0, 0], ["S", "2c", 0, 0, 0.5], ["S", "4i", 0.203, 0, 0.3081], ["S", "4i", 0.3939, 0, 0.1054]], "relaxed_in": "r²SCAN", "starting_structure": "a calculated one from the Alexandria database"}, "ground_state": {"method": "r²SCAN", "program": "dft", "energy_above_hull_meV_per_atom": 14, "magnetic_order": "none"}, "notes_on_the_results": {"notes": ["By Löwdin's projections, S1's p orbital along the axis of Vzz holds 1.66 electrons, and the two across it 1.66 each on average; S2's p orbital along the axis of Vzz holds 1.59 electrons, and the two across it 1.68 each on average; S3's p orbital along the axis of Vzz holds 1.69 electrons, and the two across it 1.60 each on average. These counts move charge from anions to cations, so they compare only between sites with like neighbours, and to about 0.03 electron. In our tests an imbalance of under 0.2 electron followed the gradient poorly.", "Where the asymmetry is near 1, Vzz's sign and axis say little."]}, "run_times": {"this_property": ["r²SCAN single point with electric field gradients (10 atoms, 180 k-points): 24 s on 4 vCPUs (Intel Xeon).", "r²SCAN single point (10 atoms, 180 k-points): 29 s on 4 vCPUs (Intel Xeon).", "Together these used 3.5 vCPU-minutes."]}}